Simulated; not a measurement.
{"series": "The Σ3 (55-1)/(117)[1-10] asymmetric tilt boundary in bcc crystals", "what_changes": "the crystal", "about": "These values are gathered from the members' own records, and the series may have further members that aren't given here. A pair of members is compared in the methods that have both. The methods disagree on it if two put it in opposite orders, each by more than any stated margin, and it's otherwise too close to tell if one is within that margin. Signs are counted likewise. A percentage is null where the mean size is within the margin. Agreement between methods doesn't show that they're right.", "quantities": [{"quantity": "the boundary's energy, in J/m²", "methods_and_checks": ["DFT at 0 K in the DFT code, on the lowest form that a search with potentials found, but for any that was set aside. r²SCAN relaxed it, and PBEsol and RPBE are single points, scaled to their own bulk volumes. The parted faces keep the boundary's repeat, with no larger reconstruction, and may keep part of the boundary. This sort missed its lab check, of clean boundaries in metals. The median of three of our higher-energy boundaries stood for a polycrystal. The energies were measured hot, and ours are at 0 K. Works of separation are unchecked."], "members": [{"member": "Mo", "r²SCAN": 1.612, "PBEsol": 1.554, "RPBE": 1.424}, {"member": "W", "r²SCAN": 2.033, "PBEsol": 1.922, "RPBE": 1.786}], "agreement": {"margin": 0.02, "all methods": {"on_each_member's_sign": {"agree": 2, "disagree": 0}, "on_each_pair's_order": {"agree": 1, "disagree": 0}}, "PBEsol against r²SCAN": {"on_each_member's_sign": {"agree": 2, "disagree": 0}, "on_each_pair's_order": {"agree": 1, "disagree": 0}, "mean_difference": -0.0845, "mean_absolute_difference_as_percent_of_the_mean_size": 4.6, "mean_absolute_difference_in_changes_between_members_as_percent_of_their_mean_size": 12.6}, "RPBE against r²SCAN": {"on_each_member's_sign": {"agree": 2, "disagree": 0}, "on_each_pair's_order": {"agree": 1, "disagree": 0}, "mean_difference": -0.218, "mean_absolute_difference_as_percent_of_the_mean_size": 11.9, "mean_absolute_difference_in_changes_between_members_as_percent_of_their_mean_size": 14.0}}}, {"quantity": "the work of separation, in J/m²", "methods_and_checks": ["DFT at 0 K in the DFT code, on the lowest form that a search with potentials found, but for any that was set aside. r²SCAN relaxed it, and PBEsol and RPBE are single points, scaled to their own bulk volumes. The parted faces keep the boundary's repeat, with no larger reconstruction, and may keep part of the boundary. This sort missed its lab check, of clean boundaries in metals. The median of three of our higher-energy boundaries stood for a polycrystal. The energies were measured hot, and ours are at 0 K. Works of separation are unchecked."], "members": [{"member": "Mo", "r²SCAN": 5.0, "PBEsol": 5.29, "RPBE": 4.34}, {"member": "W", "r²SCAN": 5.88, "PBEsol": 6.08, "RPBE": 5.14}], "agreement": {"margin": 0.04, "all methods": {"on_each_member's_sign": {"agree": 2, "disagree": 0}, "on_each_pair's_order": {"agree": 1, "disagree": 0}}, "PBEsol against r²SCAN": {"on_each_member's_sign": {"agree": 2, "disagree": 0}, "on_each_pair's_order": {"agree": 1, "disagree": 0}, "mean_difference": 0.245, "mean_absolute_difference_as_percent_of_the_mean_size": 4.5, "mean_absolute_difference_in_changes_between_members_as_percent_of_their_mean_size": 10.2}, "RPBE against r²SCAN": {"on_each_member's_sign": {"agree": 2, "disagree": 0}, "on_each_pair's_order": {"agree": 1, "disagree": 0}, "mean_difference": -0.7, "mean_absolute_difference_as_percent_of_the_mean_size": 12.9, "mean_absolute_difference_in_changes_between_members_as_percent_of_their_mean_size": 9.1}}}, {"quantity": "the excess volume, in Å³/Å²", "methods_and_checks": ["DFT at 0 K in the DFT code, on the lowest form that a search with potentials found, but for any that was set aside. r²SCAN relaxed it, and PBEsol and RPBE are single points, scaled to their own bulk volumes. The parted faces keep the boundary's repeat, with no larger reconstruction, and may keep part of the boundary. This sort missed its lab check, of clean boundaries in metals. The median of three of our higher-energy boundaries stood for a polycrystal. The energies were measured hot, and ours are at 0 K. Works of separation are unchecked."], "members": [{"member": "Mo", "r²SCAN": 0.19}, {"member": "W", "r²SCAN": 0.23}]}]}